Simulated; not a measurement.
{"formula": "Sr6Ca2MnFe7O24", "space_group": "Cmm2", "property": "Bader charges", "method": {"name": "r²SCAN+U (U = 1.7 eV on Mn and 2.5 eV on Fe), with Bader's analysis of the density", "program": "our DFT code", "known_error": "In our tests on over 100 crystals, our DFT code's and VASP's mean charges of an element differed by 0.01 e in the median, and by about 0.3 e at most, in perchlorates, where our DFT code's match a calculation with all the electrons."}, "notes": ["Sites are numbered by element in the order of the structure's list, and are given only where an element's atoms differ by 0.05 e or more.", "A Bader charge is not an oxidation state: in a salt it's usually smaller, and in an alloy it also counts how the atoms share the space.", "Our own script averages the atoms' charges, and gives any maximum of the density on a bond between two like atoms of a non-metal or metalloid to those atoms.", "Electrons between the atoms, as in an electride, count as an atom's unless the density has a maximum there.", "The remaining notes are on the crystal's structure and ground state.", "r²SCAN+U can choose the wrong magnetic order, or give one to a crystal that really has none."], "caution": "The crystal's structure or ground state is in some doubt; see the notes after the results.", "values": {"mean_charges_e": {"Sr": 1.63, "Ca": 1.65, "Mn": 1.97, "Fe": 1.97, "O": -1.2}, "charges_of_unlike_sites_e": {"O1": -1.23, "O2": -1.22, "O3": -1.2, "O4": -1.18, "O5": -1.19, "O6": -1.21, "O7": -1.23, "O8": -1.2, "O9": -1.2, "O10": -1.19}, "mean_basin_volumes_Å3": {"Sr": 14.9, "Ca": 11.9, "Mn": 6.6, "Fe": 6.6, "O": 11.8}}, "structure": {"cell": {"a": 10.83, "b": 10.828, "c": 7.656}, "sites": [["Sr", "4d", 0.2493, 0, 0.0003], ["Sr", "4d", 0.2495, 0, 0.4991], ["Sr", "4e", 0, 0.2495, 0], ["Ca", "4e", 0, 0.2474, 0.4975], ["Mn", "2a", 0, 0, 0.251], ["Fe", "2a", 0, 0, 0.7482], ["Fe", "2b", 0, 0.5, 0.2514], ["Fe", "2b", 0, 0.5, 0.7479], ["Fe", "4c", 0.25, 0.25, 0.251], ["Fe", "4c", 0.25, 0.25, 0.7479], ["O", "2a", 0, 0, 0.0007], ["O", "2a", 0, 0, 0.4988], ["O", "2b", 0, 0.5, 0.0004], ["O", "2b", 0, 0.5, 0.4991], ["O", "4c", 0.25, 0.25, 0.502], ["O", "4c", 0.25, 0.25, 0.9972], ["O", "8f", 0.1235, 0.1256, 0.2535], ["O", "8f", 0.1233, 0.3751, 0.2529], ["O", "8f", 0.125, 0.127, 0.7463], ["O", "8f", 0.1244, 0.3739, 0.7466]], "relaxed_in": "r²SCAN+U (U = 1.7 eV on Mn and 2.5 eV on Fe)", "starting_structure": "a calculated one from the Materials Project"}, "ground_state": {"method": "r²SCAN+U", "program": "our DFT code", "energy_above_hull_meV_per_atom": 19, "magnetic_order": "ferromagnetic"}, "notes_on_the_results": {"notes": ["The remaining notes are on the crystal's structure and ground state.", "The crystal comes out as a metal with its U, which suits insulators: a U favours moments, and an order of charges or orbitals that would open a gap can be missed."]}, "run_times": {"this_property": ["Our DFT code, r²SCAN+U single point with Bader charges (40 atoms, 200 k-points, spin-polarised): 3.8 min on 16 vCPUs (AMD EPYC)."]}}